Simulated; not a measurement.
{"material": "amorphous Al₇₆Hf₁₇Si₇ oxynitride with 8% N", "family": "amorphous high-κ oxides", "design": {"base": "Al", "second": "Si", "second_percent": 7, "third": "Hf", "third_percent": 17, "fourth": null, "fourth_percent": 0, "nitrogen": 8}, "nominal_atomic_percent": {"Al": 29.71, "Hf": 6.65, "N": 4.87, "O": 56.03, "Si": 2.74}, "method": "One cell of this glass, which learned potentials quenched from the melt and DFT then relaxed. One cell's values scatter about the glass's. Springs kept the hot anions from pairing. So fast a quench leaves more disorder than a real glass has, and the composition may really crystallise or unmix. VASP then calculated the cells in r²SCAN+rVV10 at one k-point, without spin. A cell counts as relaxed if no force is over 0.15 eV/Å. A learned potential proposes how the ions follow a strain or a field, and directions in which it slides are pinned. That can leave one cell's modulus a fifth too high. The moduli are Voigt's averages, an upper bound. Neighbours are counted within 1.32 times the cation's usual distance to its three nearest anions, and their means are over the cations. The mean bond length averages each kind of bond's median. The formation energy is from the elements' crystals and molecules, whose runs had their own cutoff and k-meshes, with no correction. The electrons' responses are plain r²SCAN's. The spectrum is of independent electrons on a finer mesh, with the empty bands raised by HSE06's shift. Tauc's line is fitted where α is 30,000 to 200,000 per cm, and no gap is given where it ends well below the cells' lowest transitions. The index is at 633 nm, from ε∞ in a finite field, with that spectrum's dispersion.", "check_against_measurements": {"summary": "Against measurements on dense films and bulk glasses of oxides and oxynitrides, this method's mean error, and its root-mean-square error in a change, were: density 1% low and 5% (45 cases); Young's modulus 18% low and 21% (29 cases); index 1% high and 3% (34 cases); dielectric constant κ 3% low and 37% (76 cases); Tauc gap 13% low and 23% (31 cases, and 1 with no value). Over amorphous materials of all sorts, they were 1% high and 2% for 50 bond lengths, and 1% high and 13% for 53 coordination numbers. No formation energy or thermal conductivity was compared.", "properties": {"density": {"bar": "met", "least_change_taken_as_resolved": "12%"}, "Young's modulus": {"bar": "missed, with an error in a change of 21% (23% among films), against a bar of 11% and 64% for predicting no change", "least_change_taken_as_resolved": "26%"}, "refractive index": {"bar": "missed, with an error in a change of 4.1% among films, against a bar of 3.5% and 19% for predicting no change", "least_change_taken_as_resolved": "7%"}, "dielectric constant κ": {"bar": "missed, with an error in a change of 37% (45% among films), against a bar of 15% and 90% for predicting no change", "least_change_taken_as_resolved": "57%"}, "Tauc gap": {"bar": "missed, with an error in a change of 23%, against a bar of 9% and 39% for predicting no change", "least_change_taken_as_resolved": "26%"}, "mean bond length": {"bar": "missed, with an error in a change of 2.7% among films, against a bar of 2% and 22% for predicting no change", "least_change_taken_as_resolved": "4%"}, "mean coordination number": {"bar": "missed, with an error in a change of 13% (15% among films), against a bar of 10% and 69% for predicting no change", "least_change_taken_as_resolved": "17%"}}}, "atoms_in_the_cell": {"Al": 29, "Hf": 7, "N": 5, "O": 56, "Si": 3}, "density_g_per_cm3": 4.67, "youngs_modulus_gpa": 185.073, "mean_coordination": 4.795, "mean_bond_length_angstrom": 1.871, "formation_energy_ev_per_atom": -3.135, "static_dielectric_constant": 10.445, "refractive_index": 1.81, "tauc_gap_ev": 5.639, "bulk_modulus_gpa": 147.491, "shear_modulus_gpa": 71.686, "electronic_dielectric_constant": 3.21, "hse06_gap_between_levels_at_gamma_ev": 5.075, "failures": [], "structure_from_the_learned_potential": {"cubic_cell_side_angstrom": 10.319, "positions_angstrom": {"Al": [[3.986, 1.483, 1.114], [1.663, 5.787, 9.083], [2.223, 6.014, 2.588], [3.796, 4.078, 4.849], [8.601, 8.027, 5.385], [5.205, 6.084, 2.845], [10.173, 8.171, 2.641], [5.861, 7.568, 7.522], [1.845, 8.475, 0.707], [8.234, 2.645, 5.891], [6.077, 2.987, 2.555], [1.588, 8.735, 8.039], [4.838, 9.039, 2.044], [7.688, 0.509, 3.123], [0.595, 3.772, 4.023], [9.407, 5.693, 0.481], [9.809, 9.956, 9.617], [1.337, 3.583, 1.048], [7.287, 0.017, 6.916], [6.088, 4.991, 5.788], [6.127, 8.386, 4.545], [8.88, 7.783, 8.341], [5.154, 9.657, 9.428], [4.531, 6.738, 0.177], [4.545, 1.371, 3.963], [1.021, 3.543, 6.782], [2.136, 0.058, 3.17], [2.484, 0.122, 6.003], [3.436, 7.831, 5.022]], "Hf": [[8.315, 5.401, 3.514], [4.328, 3.783, 9.804], [7.268, 4.668, 8.915], [0.786, 6.548, 5.753], [2.15, 1.399, 9.194], [7.56, 8.348, 1.326], [5.053, 1.973, 7.215]], "N": [[8.843, 6.712, 1.939], [10.11, 2.894, 5.502], [0.68, 2.385, 8.171], [2.736, 2.679, 0.434], [3.856, 0.367, 2.55]], "O": [[6.031, 9.581, 0.618], [5.789, 0.152, 7.965], [9.309, 3.744, 2.805], [8.849, 1.084, 4.334], [7.546, 4.2, 5.205], [7.377, 8.503, 7.706], [4.634, 7.842, 3.568], [3.797, 5.745, 1.823], [6.455, 9.353, 3.035], [10.156, 9.057, 8.082], [6.25, 1.538, 3.622], [5.746, 5.335, 10.035], [8.81, 0.968, 7.053], [2.096, 3.953, 5.315], [3.337, 5.545, 9.506], [6.521, 4.728, 2.704], [8.695, 6.204, 9.225], [8.831, 9.48, 2.39], [1.578, 4.353, 2.633], [10.071, 7.992, 4.418], [7.438, 9.369, 5.393], [3.598, 8.272, 0.883], [9.355, 7.094, 6.682], [4.975, 7.888, 9.01], [6.421, 5.858, 7.32], [0.774, 0.297, 5.835], [0.079, 2.383, 1.002], [5.853, 7.191, 1.523], [1.183, 1.528, 3.652], [1.137, 7.079, 1.718], [8.425, 4.104, 0.377], [5.934, 3.143, 8.668], [1.221, 9.988, 10.036], [0.699, 4.99, 0.051], [8.751, 8.64, 10.054], [3.862, 1.211, 5.617], [10.149, 5.355, 4.473], [8.966, 1.147, 9.555], [7.751, 1.92, 1.839], [4.885, 3.755, 6.208], [1.161, 9.368, 2.188], [5.276, 2.7, 1.018], [4.317, 3.075, 3.514], [7.319, 6.975, 4.563], [4.845, 5.544, 4.577], [2.618, 10.163, 7.731], [1.113, 5.256, 7.44], [2.175, 7.807, 6.584], [8.464, 3.326, 7.793], [1.608, 7.541, 9.37], [3.966, 0.527, 9.932], [2.324, 6.598, 4.285], [3.417, 2.723, 8.213], [6.722, 1.68, 6.172], [5.026, 8.06, 6.008], [2.733, 9.417, 4.599]], "Si": [[8.951, 2.892, 1.42], [9.363, 1.979, 8.224], [0.045, 1.322, 4.86]]}}, "structure_relaxed_by_dft": {"cubic_cell_side_angstrom": 10.31, "positions_angstrom": {"Al": [[3.989, 1.486, 1.11], [1.656, 5.785, 9.076], [2.227, 6.003, 2.58], [3.797, 4.075, 4.846], [8.599, 8.031, 5.379], [5.21, 6.07, 2.836], [10.169, 8.158, 2.637], [5.856, 7.558, 7.509], [1.847, 8.466, 0.707], [8.224, 2.616, 5.858], [6.08, 2.981, 2.549], [1.589, 8.722, 8.031], [4.831, 9.031, 2.038], [7.684, 0.506, 3.132], [0.6, 3.761, 4.022], [9.393, 5.689, 0.479], [9.794, 9.951, 9.617], [1.331, 3.583, 1.047], [7.27, 0.016, 6.909], [6.086, 4.973, 5.784], [6.122, 8.379, 4.533], [8.87, 7.782, 8.332], [5.139, 9.645, 9.419], [4.53, 6.725, 0.173], [4.546, 1.371, 3.965], [1.031, 3.543, 6.784], [2.129, 0.062, 3.168], [2.482, 0.113, 6.001], [3.433, 7.825, 5.01]], "Hf": [[8.315, 5.392, 3.517], [4.325, 3.783, 9.796], [7.268, 4.661, 8.905], [0.788, 6.542, 5.743], [2.13, 1.402, 9.196], [7.55, 8.353, 1.338], [5.04, 1.969, 7.226]], "N": [[8.845, 6.713, 1.944], [10.106, 2.899, 5.51], [0.67, 2.386, 8.167], [2.737, 2.679, 0.444], [3.853, 0.368, 2.547]], "O": [[6.018, 9.571, 0.613], [5.773, 0.14, 7.956], [9.296, 3.731, 2.803], [8.824, 1.123, 4.348], [7.539, 4.184, 5.192], [7.368, 8.494, 7.686], [4.631, 7.839, 3.558], [3.8, 5.732, 1.81], [6.45, 9.35, 3.027], [10.153, 9.051, 8.087], [6.248, 1.537, 3.623], [5.747, 5.336, 10.025], [8.796, 0.955, 7.049], [2.102, 3.952, 5.317], [3.332, 5.545, 9.496], [6.524, 4.719, 2.693], [8.692, 6.207, 9.214], [8.829, 9.477, 2.412], [1.572, 4.35, 2.63], [10.073, 7.984, 4.417], [7.429, 9.371, 5.375], [3.602, 8.263, 0.875], [9.35, 7.095, 6.679], [4.972, 7.879, 8.998], [6.417, 5.852, 7.306], [0.768, 0.282, 5.828], [0.085, 2.373, 1.005], [5.859, 7.179, 1.523], [1.183, 1.536, 3.657], [1.147, 7.074, 1.716], [8.416, 4.097, 0.373], [5.928, 3.14, 8.664], [1.218, 9.984, 10.038], [0.695, 4.984, 0.051], [8.725, 8.641, 10.046], [3.856, 1.205, 5.612], [10.143, 5.347, 4.465], [8.948, 1.151, 9.553], [7.743, 1.904, 1.835], [4.882, 3.745, 6.205], [1.16, 9.364, 2.182], [5.28, 2.698, 1.012], [4.321, 3.074, 3.511], [7.325, 6.975, 4.548], [4.857, 5.534, 4.568], [2.616, 10.153, 7.729], [1.113, 5.257, 7.438], [2.184, 7.801, 6.576], [8.443, 3.324, 7.783], [1.6, 7.537, 9.366], [3.962, 0.537, 9.917], [2.331, 6.591, 4.274], [3.395, 2.728, 8.205], [6.705, 1.677, 6.176], [5.021, 8.055, 5.997], [2.727, 9.409, 4.59]], "Si": [[8.94, 2.88, 1.411], [9.342, 1.98, 8.215], [0.043, 1.331, 4.87]]}}, "run_times": ["melt and quench on the learned potential PET-MAD-S 1.6 (with VASP's single points, to correct its pressure), 6 runs (97 to 105 atoms): 3,101 to 8,051 s each on 4 vCPUs (AMD EPYC, Intel Xeon).", "r²SCAN+rVV10 relaxation in VASP, 6 runs (97 to 105 atoms): 232 to 322 s each on 16 vCPUs (AMD EPYC, Intel Xeon).", "r²SCAN response to a field in VASP, 4 runs (97 to 105 atoms): 592 to 923 s each on 16 vCPUs (AMD EPYC, Intel Xeon).", "r²SCAN+rVV10 force constants in VASP, 4 runs (97 to 105 atoms): 379 to 662 s each on 16 vCPUs (AMD EPYC, Intel Xeon).", "r²SCAN+rVV10 elastic constants in VASP, 6 runs (97 to 105 atoms): 525 to 1,143 s each on 16 vCPUs (AMD EPYC, Intel Xeon).", "HSE06 levels in VASP, 4 runs (97 to 105 atoms): 107 to 154 s each on 16 vCPUs (AMD EPYC, Intel Xeon).", "r²SCAN optical spectrum in VASP, 4 runs (97 to 105 atoms): 232 to 688 s each on 16 vCPUs (AMD EPYC, Intel Xeon)."]}